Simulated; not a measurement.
{"formula": "Hg2Zn2O2(SeO4)2·H2O", "space_group": "Pbcm", "property": "orbital make-up of the electronic states", "method": {"name": "r²SCAN, with Löwdin's projections of the states", "program": "our DFT code", "known_error": "In our tests on 61 crystals, our DFT code and VASP agreed within 0.05 eV on a centre and 1 point on a share nine times in ten, but another choice of orbitals often changes a share by 10 to 60% of itself, and typically moves a centre by 0.1 eV, or by 0.3 for an early metal's d and 0.7 for a metal's p."}, "notes": ["Our DFT code projects the states on free atoms' orbitals, made orthogonal by Löwdin's method, and our own script averages over energy, so counts and shares are approximate.", "A shell's centre is the mean energy of the middle 80% of its filled states, over all its element's atoms, and its marks are the means around their 10% and 90% points. Its count includes its share of the bonds, so a formally empty shell has one too.", "What a shell has below the lowest energy that is counted, as in the 2s bands of N, O and F, is left out, so its count can be short.", "In our tests against measurement (in arXiv:1505.05245 and arXiv:2007.11150), r²SCAN put the d states of Zn and Cd 1.6 to 3.2 eV too high.", "Energies are from the valence-band top, and states are counted down to −12 eV, or −17 for Hg 5d and Zn 3d. A shell may have gaps between its marks, so its centre is a mean and needn't be a level. Weight in a distant band can pull a mark far out, and the centre too.", "The shares of the highest filled and the lowest empty state are means over any states that are degenerate with them. Those within 0.3 eV can differ, since a flatter band nearby can outweigh that state.", "These states are calculated without spin–orbit coupling, which would split Hg 5d and Se 4p.", "The remaining notes are on the crystal's structure and ground state.", "The gap of an oxide of Zn, Cd, In or tetravalent Sn in r²SCAN is often half the real one."], "caution": "Some of these results are doubtful; see the notes after them.", "values": {"filled_shells": {"Hg 5d": {"electrons_per_atom": 9.8, "centre_eV": -4.74, "lower_mark_eV": -6.1, "upper_mark_eV": -2.8}, "Zn 3d": {"electrons_per_atom": 9.9, "centre_eV": -3.91, "lower_mark_eV": -5.2, "upper_mark_eV": -2.0}, "H 1s": {"electrons_per_atom": 0.4, "centre_eV": -7.06, "lower_mark_eV": -8.3, "upper_mark_eV": -4.3}, "Se 4p": {"electrons_per_atom": 1.4, "centre_eV": -5.63, "lower_mark_eV": -6.8, "upper_mark_eV": -2.8}, "O 2p": {"electrons_per_atom": 5.0, "centre_eV": -2.76, "lower_mark_eV": -6.6, "upper_mark_eV": -0.6}}, "shares_within_0.3_eV_of_the_valence_band_top_percent": {"O 2p": 76, "Zn 3d": 10, "Hg 5d": 8, "the rest": 5}, "shares_within_0.3_eV_of_the_conduction_band_bottom_percent": {"O 2p": 19, "Hg 5d": 7, "H 1s": 1, "the rest": 72}, "shares_of_the_highest_filled_state_percent": {"O 2p": 75, "Zn 3d": 14, "Hg 5d": 9, "the rest": 2}, "shares_of_the_lowest_empty_state_percent": {"O 2p": 16, "Hg 5d": 8, "H 1s": 1, "the rest": 75}}, "structure": {"cell": {"a": 6.205, "b": 11.44, "c": 13.397}, "sites": [["Hg", "4d", 0.0284, 0.1731, 0.25], ["Hg", "4d", 0.2931, 0.9225, 0.25], ["Zn", "8e", 0.4746, 0.6707, 0.1311], ["H", "8e", 0.2092, 0.6923, 0.5287], ["Se", "8e", 0.2278, 0.0875, 0.5756], ["O", "4c", 0.6892, 0.25, 0], ["O", "4d", 0.2782, 0.7381, 0.25], ["O", "4d", 0.3342, 0.1035, 0.25], ["O", "8e", 0.0151, 0.6354, 0.5999], ["O", "8e", 0.2423, 0.5478, 0.1177], ["O", "8e", 0.2847, 0.0945, 0.0442], ["O", "8e", 0.4004, 0.1656, 0.6414]], "relaxed_in": "r²SCAN", "starting_structure": "a measured one from the Crystallography Open Database"}, "ground_state": {"method": "r²SCAN", "program": "our DFT code", "energy_above_hull_meV_per_atom": 0, "magnetic_order": "none"}, "notes_on_the_results": {"notes": ["The rest of the states lies in shells that aren't named, such as most elements' outer s, or in no orbital, as between the atoms. At the conduction-band bottom it is so large that the named shells are a poor description. Most metals' empty p shells aren't projected on, so their neighbours' counts and shares take in part of that weight."]}, "run_times": {"this_property": ["Our DFT code, r²SCAN single point with density of states (76 atoms, 36 k-points, 225-point k-mesh for the density of states): 4.2 min on 16 vCPUs (Intel Xeon)."]}}